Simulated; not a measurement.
{"formula": "Sc6Mg5Zn", "space_group": "Cmmm", "property": "orbital make-up of the electronic states", "method": {"name": "r²SCAN, with Löwdin's projections of the states", "program": "our DFT code", "known_error": "In our tests on 61 crystals, our DFT code and VASP agreed within 0.05 eV on a centre and 1 point on a share nine times in ten, but another choice of orbitals often changes a share by 10 to 60% of itself, and typically moves a centre by 0.1 eV, or by 0.3 for an early metal's d and 0.7 for a metal's p."}, "notes": ["Our DFT code projects the states on free atoms' orbitals, made orthogonal by Löwdin's method, and our own script averages over energy, so counts and shares are approximate."], "caution": "The crystal's structure or ground state is in some doubt; see the notes after the results.", "values": {"filled_shells": null, "shares_at_the_fermi_level_percent": null}, "structure": {"cell": {"a": 5.009, "b": 15.054, "c": 7.132}, "sites": [["Sc", "4k", 0, 0, 0.2646], ["Sc", "8n", 0, 0.3405, 0.2588], ["Mg", "2b", 0.5, 0, 0], ["Mg", "4i", 0, 0.1691, 0], ["Mg", "4j", 0, 0.1731, 0.5], ["Zn", "2c", 0.5, 0, 0.5]], "relaxed_in": "r²SCAN", "starting_structure": "a calculated one from the Alexandria database"}, "ground_state": {"method": "r²SCAN", "program": "our DFT code", "energy_above_hull_meV_per_atom": 18, "magnetic_order": "ferromagnetic", "kind_of_order_is_decided_in_this_method": false}, "notes_on_the_results": {"notes": ["A run for this analysis departs from the ground state's: a moment differs by 0.15 μB. So one of the two isn't converged, or they are in different states. For that reason its figures, which follow, don't count as the crystal's values. Filled states per atom, of the shells that this analysis covers, with their centre, and in brackets their mean energies around the 10% and the 90% mark: Sc 3d, 2.1 electrons at −1.00 eV (−2.80 to −0.13); Zn 3d, 9.9 electrons at −6.94 eV (−6.97 to −6.90). Energies are from the Fermi level, and states are counted down to −17 eV. A shell may have gaps between its marks, and a little weight in a distant band can pull either one far out. The d shell of Sc is wide enough to take in part of its neighbours' states, so its count can be too high.", "A run for this analysis departs from the ground state's: a moment differs by 0.15 μB. So one of the two isn't converged, or they are in different states. For that reason its figures, which follow, don't count as the crystal's values. States at the Fermi level, per eV and per atom of each element: Sc 3d 1.559 and Zn 3d 0.028. So the states there are 79% Sc 3d and 21% in other orbitals. The d shell of Sc is wide enough to take in part of its neighbours' states, so its share can be too high. All the states, of both spins, per eV and atom: 0.984 at the Fermi level. Below it they average 1.000 over 0.3 eV and 0.806 over 1.5 eV, and above it 0.950 and 0.978. Within 1.5 eV of the Fermi level, and averaged over about 0.1 eV, that density is highest (1.82) at the upper end of that range. It is lowest (0.42) at the lower end of that range.", "The remaining notes are on the crystal's structure and ground state.", "The magnetic order is undecided, since the lowest states are too close to rank with confidence. DFT often gives a metal weak moments that the real one lacks, so this one's may not be real."]}, "run_times": {"this_property": ["Our DFT code, r²SCAN single point with density of states, 2 runs (12 atoms, 1,764-point k-mesh for the density of states, spin-polarised): 2.5 min (320 k-points) and 3.7 min (968 k-points) on 16 vCPUs (AMD EPYC)."]}}